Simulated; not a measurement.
{"formula": "Y5Au4Ga", "space_group": "P4/mmm", "property": "orbital make-up of the electronic states", "method": {"name": "r²SCAN, with Löwdin's projections of the states", "program": "our DFT code", "known_error": "In our tests on 61 crystals, our DFT code and VASP agreed within 0.05 eV on a centre and 1 point on a share nine times in ten, but another choice of orbitals often changes a share by 10 to 60% of itself, and typically moves a centre by 0.1 eV, or by 0.3 for an early metal's d and 0.7 for a metal's p."}, "notes": ["Our DFT code projects the states on free atoms' orbitals, made orthogonal by Löwdin's method, and our own script averages over energy, so counts and shares are approximate.", "A shell's centre is the mean energy of the middle 80% of its filled states, over all its element's atoms, and its marks are the means around their 10% and 90% points. Its count includes its share of the bonds, so a formally empty shell has one too.", "Energies are from the Fermi level, and states are counted down to −12 eV, or −17 for Y 4d, Ga 4s and Ga 4p. A shell may have gaps between its marks, so its centre is a mean and needn't be a level. Weight in a distant band can pull a mark far out, and the centre too.", "Densities of states are of both spins, and are converged to about 5%, except beside narrow peaks and in dips. Those at the Fermi level are averaged over about 0.1 eV, so beside a steep edge they take in its tail.", "The rest of the states lies in shells that aren't named, such as most elements' outer s, or in no orbital, as between the atoms. Most metals' empty p shells aren't projected on, so their neighbours' counts and shares take in part of that weight.", "The d shell of Y is wide enough to take in part of the neighbours' states, so its weight in the filled states and at the Fermi level can be too high.", "These states are calculated without spin–orbit coupling, which would split Au 5d."], "structure": {"cell": {"a": 3.578, "c": 17.964}, "sites": [["Y", "1a", 0, 0, 0], ["Y", "2g", 0, 0, 0.2001], ["Y", "2g", 0, 0, 0.4002], ["Au", "2h", 0.5, 0.5, 0.0991], ["Au", "2h", 0.5, 0.5, 0.3017], ["Ga", "1d", 0.5, 0.5, 0.5]], "relaxed_in": "r²SCAN", "starting_structure": "a calculated one from the Alexandria database"}, "values": {"filled_shells": {"Y 4d": {"electrons_per_atom": 2.1, "centre_eV": -2.57, "lower_mark_eV": -5.7, "upper_mark_eV": -0.3}, "Au 5d": {"electrons_per_atom": 9.6, "centre_eV": -5.06, "lower_mark_eV": -5.7, "upper_mark_eV": -4.2}, "Ga 4s": {"electrons_per_atom": 1.2, "centre_eV": -6.4, "lower_mark_eV": -7.8, "upper_mark_eV": -3.6}, "Ga 4p": {"electrons_per_atom": 2.4, "centre_eV": -2.03, "lower_mark_eV": -5.1, "upper_mark_eV": -0.6}}, "states_at_the_fermi_level_per_eV_per_atom": 0.54, "mean_states_per_eV_per_atom_in_ranges_from_the_fermi_level": {"−1.5 to 0 eV": 0.55, "−0.3 to 0 eV": 0.54, "0 to 0.3 eV": 0.55, "0 to 1.5 eV": 0.84}, "shares_at_the_fermi_level_percent": {"Y 4d": 62, "Au 5d": 6, "Ga 4p": 6, "Ga 4s": 1, "the rest": 26}, "states_at_the_fermi_level_per_eV_per_atom_of_its_element": {"Y 4d": 0.67, "Au 5d": 0.079, "Ga 4s": 0.043, "Ga 4p": 0.31}}, "ground_state": {"method": "r²SCAN", "program": "our DFT code", "energy_above_hull_meV_per_atom": 55, "magnetic_order": "none"}, "notes_on_the_results": {"notes": ["Within 1.5 eV of the Fermi level the density of states, per eV and atom and averaged over about 0.1 eV, is highest (1.24) at +0.75 eV. It stays above half of that from +0.28 to +1.03 eV. Within 1.5 eV of the Fermi level it is lowest (0.48) at −1.30 eV."]}, "run_times": {"this_property": ["Our DFT code, r²SCAN single point with density of states (10 atoms, 300 k-points, 1,296-point k-mesh for the density of states): 20 s on 16 vCPUs (AMD EPYC)."]}}